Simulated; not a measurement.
{"formula": "YFe12B6", "space_group": "R-3m", "property": "orbital make-up of the electronic states", "method": {"name": "r²SCAN, with Löwdin's projections of the states", "program": "our DFT code", "known_error": "In our tests on 61 crystals, our DFT code and VASP agreed within 0.05 eV on a centre and 1 point on a share nine times in ten, but another choice of orbitals often changes a share by 10 to 60% of itself, and typically moves a centre by 0.1 eV, or by 0.3 for an early metal's d and 0.7 for a metal's p."}, "notes": ["Our DFT code projects the states on free atoms' orbitals, made orthogonal by Löwdin's method, and our own script averages over energy, so counts and shares are approximate.", "A shell's centre is the mean energy of the middle 80% of its filled states, over all its element's atoms, and its marks are the means around their 10% and 90% points. Its count includes its share of the bonds, so a formally empty shell has one too.", "Energies are from the Fermi level, and states are counted down to −12 eV, or −17 for Y 4d and B 2p. A shell may have gaps between its marks, so its centre is a mean and needn't be a level. Weight in a distant band can pull a mark far out, and the centre too.", "Densities of states are of both spins, and are converged to about 5%, except beside narrow peaks and in dips. Those at the Fermi level are averaged over about 0.1 eV, so beside a steep edge they take in its tail.", "The rest of the states lies in shells that aren't named, such as most elements' outer s, or in no orbital, as between the atoms. Most metals' empty p shells aren't projected on, so their neighbours' counts and shares take in part of that weight.", "The d shell of Y is wide enough to take in part of the neighbours' states, so its weight in the filled states and at the Fermi level can be too high.", "The remaining notes are on the crystal's structure and ground state.", "r²SCAN puts the magnetic metals Cr, Fe and Co too low in energy beside many of their compounds, so one that has been made can seem unstable, most of all where that element is among its competing phases.", "r²SCAN can give a metal moments that are too large, or that the real one lacks, and can choose the wrong order."], "structure": {"cell": {"a": 9.622, "c": 7.418}, "sites": [["Y", "3a", 0, 0, 0], ["Fe", "18g", 0.3749, 0, 0.5], ["Fe", "18h", 0.0892, 0.9108, 0.3593], ["B", "18h", 0.1548, 0.8452, 0.6083]], "relaxed_in": "r²SCAN", "starting_structure": "a calculated one from the Alexandria database"}, "values": {"filled_shells": {"Y 4d": {"electrons_per_atom": 2.1, "centre_eV": -2.88, "lower_mark_eV": -7.3, "upper_mark_eV": -0.5}, "Fe 3d": {"electrons_per_atom": 6.7, "centre_eV": -2.91, "lower_mark_eV": -5.3, "upper_mark_eV": -1.0}, "B 2p": {"electrons_per_atom": 2.8, "centre_eV": -4.23, "lower_mark_eV": -6.6, "upper_mark_eV": -1.6}}, "states_at_the_fermi_level_per_eV_per_atom": 0.56, "mean_states_per_eV_per_atom_in_ranges_from_the_fermi_level": {"−1.5 to 0 eV": 0.66, "−0.3 to 0 eV": 0.49, "0 to 0.3 eV": 0.53, "0 to 1.5 eV": 0.74}, "shares_at_the_fermi_level_percent": {"Fe 3d": 76, "B 2p": 12, "Y 4d": 5, "the rest": 7}, "states_at_the_fermi_level_per_eV_per_atom_of_its_element": {"Y 4d": 0.48, "Fe 3d": 0.68, "B 2p": 0.21}}, "ground_state": {"method": "r²SCAN", "program": "our DFT code", "energy_above_hull_meV_per_atom": 73, "magnetic_order": "ferromagnetic"}, "notes_on_the_results": {"notes": ["Within 1.5 eV of the Fermi level the density of states, per eV and atom and averaged over about 0.1 eV, is highest (1.05) at the lower end of that range. Within 1.5 eV of the Fermi level it is lowest (0.43) at −0.30 eV."]}, "run_times": {"this_property": ["Our DFT code, r²SCAN single point with density of states (19 atoms, 7×7×7 k-mesh, 12×12×12 k-mesh for the density of states, spin-polarised): 2.2 min on 16 vCPUs (Intel Xeon)."]}}